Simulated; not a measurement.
{"material": "CuAl on InGaAs₂(110)", "family": "metallic compounds on III–V and II–VI semiconductors", "design": {"semiconductor": "InGaAs2", "face": "(110)", "contact": "CuAl"}, "name": "CuAl on InGaAs₂(110)", "semiconductor": "InGaAs2", "semiconductor_face": "(110)", "contact": "CuAl", "contact_structure": "relaxed from COD 9017528", "contact_space_group": "C2/m", "spin": "none, so any magnetic order is left out", "terminating_element": null, "segregated_element": null, "method": "Periodic cells of alternating semiconductor and contact, each with two interfaces and its own orientation of the contact, which takes the strain. The learned potential PET-MAD chose each cell's endings and arrangement. Our DFT code then relaxed all but the semiconductor's middle in r²SCAN (PAW, 480 eV). A barrier joins r²SCAN's Fermi level to the bulk's HSE06 band edges through the electrostatic potential in that middle, with spin–orbit coupling in the valence edge. It and the interface energy are means of the cell's two interfaces. The interface energy is against the bulk semiconductor and the strained contact, whose strain energy is the learned potential's, at the chemical potentials given, which are in the middle of any range that is left free, and against the pure element for any added atoms. That with no reservoir has each cell at the potentials that favour it least, of those that the two crystals allow with the difference between the two mixed elements held as given. A relaxation has settled once its forces are under 0.12 eV/Å and the next step promises under 0.03 eV, or once they are under 0.35 eV/Å and two steps have gained under 0.03 eV.", "check_against_measurements": {"summary": "This method failed its comparison with measurements on such contacts. Against 47 published barriers of cleanly laid contacts on III–V crystals, nearly all pure metals and two on an antimony-covered face, it was 0.30 eV off (root mean square), and 0.19 eV too low on average. The difference between two contacts on one crystal was 0.22 eV off, which is worse than the 0.17 eV of predicting none, though the difference between two semiconductors under one metal did beat that. These compounds, the ordered alloys and interface energies are unchecked. So these values are this method's, and aren't known to be a real contact's.", "properties": {}}, "notes": ["arsenic's chemical potential is against its layers as r²SCAN relaxed them, which lie much further apart than in grey arsenic", "every interface is clean and at 0 K; the search lets the outer 3 to 4 Å of each crystal mix, which for a reactive metal can take up most or all of the contact, as that may be only 11 Å thick", "the search is short and can miss the lowest arrangement, and the barriers have no image lowering or band bending", "the k-mesh is shifted to leave out the zone's centre, so states at a band's very edge aren't sampled; a negative barrier means that the Fermi level lies in the band, and its size is rough", "VASP supplied the band edges' small steps from the k-mesh to the true extrema, and the spin–orbit shift", "the two mixed elements' chemical potentials differ as the energies of formation of InAs and GaAs do, or as nearly as the contact allows", "InGaAs₂ is an ordered crystal, which stands for the alloy with equal parts"], "caution": "Some of these results are doubtful; see the notes after them.", "electron_barrier_eV": -0.07, "hole_barrier_eV": 0.59, "hse06_band_gap_eV": 0.52, "interface_energy_J_per_m2": 0.96, "interface_energy_with_no_reservoir_J_per_m2": 1.09, "values_are": "means over the cells", "cells_without_a_result": 0, "barrier_standard_error_eV": 0.07, "barrier_standard_error_is": "from the 0.14 eV by which such a contact's cells usually scatter", "chemical_potentials_against_the_elements_eV": {"In": -0.36, "Ga": -0.49, "As": -0.36, "Cu": -0.24, "Al": -0.24}, "cells": [{"contact_face": "(20-1)", "contact_strains_percent": [2.2, -1.1], "area_angstrom2": 98.4, "formula": "Al48As52Cu58Ga24In28", "electron_barrier_eV": -0.08, "hole_barrier_eV": 0.6, "interface_energy_J_per_m2": 0.9, "k_mesh": [4, 2, 1], "largest_force_eV_per_angstrom": 0.031, "relaxation_settled": true, "thickest_mixed_layer_angstrom": 0.0, "contact_atoms": 106, "contact_atoms_over_3.6_angstrom_from_the_semiconductors": 70, "structure_from_the_learned_potential": {"lattice_angstrom": [[8.308, 0.0, 0.0], [0.0, 11.84, 0.0], [-3.129, 4.673, 41.686]], "species": ["Cu", "Cu", "Cu", "Cu", "Cu", "Cu", "Cu", "Cu", "Al", "Cu", "Cu", "Al", "Al", "Al", "Al", "Al", "Cu", "Cu", "Al", "Al", "Cu", "Cu", "Cu", "Cu", "Cu", "Cu", "As", "As", "In", "In", "In", "In", "As", "As", "As", "As", "Ga", "Ga", "Ga", "Ga", "As", "As", "As", "As", "As", "In", "In", "As", "In", "In", "Ga", "Ga", "Ga", "Ga", "As", "As", "As", "As", "As", "In", "As", "In", "As", "In", "As", "In", "Ga", "As", "Ga", "As", "Ga", "As", "Ga", "As", "As", "In", "As", "In", "As", "In", "As", "In", "Ga", "As", "Ga", "As", "Ga", "As", "Ga", "As", "As", "In", "As", "In", "As", "In", "As", "In", "Ga", "As", "Ga", "As", "Ga", "As", "Ga", "As", "As", "As", "As", "As", "In", "In", "In", "In", "Ga", "Ga", "Ga", "Ga", "As", "As", "As", "As", "As", "As", "As", "As", "In", "In", "In", "In", "Cu", "Cu", "Cu", "Cu", "Cu", "Cu", "Cu", "Cu", "Al", "Al", "Al", "Al", "Cu", "Cu", "Cu", "Cu", "Al", "Al", "Al", "Al", "Cu", "Cu", "Cu", "Cu", "Cu", "Cu", "Cu", "Cu", "Al", "Al", "Al", "Al", "Al", "Al", "Al", "Al", "Al", "Al", "Al", "Al", "Cu", "Cu", "Cu", "Cu", "Cu", "Cu", "Cu", "Cu", "Al", "Al", "Al", "Al", "Cu", "Cu", "Cu", "Cu", "Al", "Al", "Al", "Al", "Cu", "Cu", "Cu", "Cu", "Cu", "Cu", "Cu", "Cu", "Al", "Al", "Al", "Al", "Al", "Al", "Al", "Al", "Al", "Al", "Al", "Al"], "cartesian_positions_angstrom": [[0.006, 5.843, -17.572], [4.162, 10.148, -17.553], [4.16, 5.843, -17.572], [0.008, 10.148, -17.553], [2.084, 4.226, -17.488], [6.238, 4.226, -17.488], [2.083, 11.74, -17.43], [6.237, 11.74, -17.43], [6.24, 6.635, -16.29], [0.008, 8.02, -16.281], [4.162, 8.02, -16.281], [2.086, 6.635, -16.29], [6.241, 9.462, -16.249], [2.086, 9.462, -16.249], [0.008, 3.495, -16.198], [4.162, 3.495, -16.198], [6.237, 2.058, -16.143], [2.083, 2.058, -16.143], [4.161, 0.566, -16.062], [0.007, 0.566, -16.062], [0.008, 5.893, -15.056], [4.162, 5.894, -15.056], [2.085, 4.47, -14.933], [6.239, 4.47, -14.933], [2.084, 11.62, -14.808], [6.239, 11.62, -14.808], [0.009, 10.952, -13.661], [4.164, 10.952, -13.661], [4.182, 8.258, -13.657], [0.028, 8.258, -13.657], [6.241, 2.267, -13.551], [2.087, 2.267, -13.551], [4.164, 4.258, -13.349], [0.009, 4.258, -13.349], [2.086, 7.382, -11.73], [6.24, 7.382, -11.73], [4.165, 5.886, -11.44], [0.011, 5.886, -11.44], [0.007, 11.798, -11.316], [4.161, 11.798, -11.316], [6.24, 1.298, -11.192], [2.086, 1.298, -11.192], [4.16, 10.377, -9.334], [0.005, 10.377, -9.333], [4.16, 4.638, -9.307], [2.081, 8.793, -9.47], [6.236, 8.793, -9.47], [0.006, 4.638, -9.307], [6.236, 3.06, -9.27], [2.082, 3.059, -9.27], [4.157, 11.813, -7.282], [0.003, 11.813, -7.282], [0.002, 5.964, -7.224], [4.157, 5.964, -7.224], [6.234, 7.305, -7.296], [2.08, 7.305, -7.296], [6.235, 1.355, -7.276], [2.081, 1.355, -7.276], [0.0, 10.478, -5.193], [6.231, 8.88, -5.193], [0.0, 4.557, -5.193], [6.231, 2.96, -5.193], [4.154, 10.478, -5.193], [2.077, 8.88, -5.193], [4.154, 4.557, -5.193], [2.077, 2.96, -5.193], [0.0, 0.0, -3.116], [6.231, 7.283, -3.116], [0.0, 5.92, -3.116], [6.231, 1.363, -3.116], [4.154, 0.0, -3.116], [2.077, 7.283, -3.116], [4.154, 5.92, -3.116], [2.077, 1.363, -3.116], [0.0, 10.478, -1.038], [6.231, 8.88, -1.038], [0.0, 4.557, -1.038], [6.231, 2.96, -1.038], [4.154, 10.478, -1.038], [2.077, 8.88, -1.038], [4.154, 4.557, -1.038], [2.077, 2.96, -1.038], [0.0, 0.0, 1.038], [6.231, 7.283, 1.038], [0.0, 5.92, 1.038], [6.231, 1.363, 1.038], [4.154, 0.0, 1.038], [2.077, 7.283, 1.038], [4.154, 5.92, 1.038], [2.077, 1.363, 1.038], [0.0, 10.478, 3.116], [6.231, 8.88, 3.116], [0.0, 4.557, 3.116], [6.231, 2.96, 3.116], [4.154, 10.478, 3.116], [2.077, 8.88, 3.116], [4.154, 4.557, 3.116], [2.077, 2.96, 3.116], [0.0, 0.0, 5.193], [6.231, 7.283, 5.193], [0.0, 5.92, 5.193], [6.231, 1.363, 5.193], [4.154, 0.0, 5.193], [2.077, 7.283, 5.193], [4.154, 5.92, 5.193], [2.077, 1.363, 5.193], [8.271, 4.536, 7.248], [4.116, 4.536, 7.248], [4.185, 10.456, 7.248], [0.031, 10.456, 7.248], [2.114, 8.866, 7.289], [2.032, 2.946, 7.289], [6.186, 2.946, 7.288], [6.268, 8.865, 7.29], [4.285, 5.867, 9.298], [0.131, 5.867, 9.298], [8.172, 11.789, 9.299], [4.018, 11.789, 9.298], [2.166, 7.252, 9.382], [1.982, 1.331, 9.38], [6.136, 1.331, 9.379], [6.32, 7.251, 9.382], [4.73, 4.52, 11.357], [0.576, 4.52, 11.357], [3.56, 10.445, 11.357], [7.713, 10.445, 11.358], [6.729, 2.61, 11.607], [5.715, 8.527, 11.608], [2.575, 2.609, 11.607], [1.561, 8.528, 11.608], [5.247, 10.746, 13.058], [3.049, 4.829, 13.062], [1.092, 10.746, 13.058], [7.204, 4.829, 13.062], [0.988, 6.249, 13.031], [3.15, 0.329, 13.035], [7.304, 0.329, 13.035], [5.142, 6.249, 13.031], [5.204, 1.143, 14.236], [7.244, 7.063, 14.237], [1.05, 1.143, 14.236], [3.09, 7.063, 14.236], [3.102, 2.532, 14.255], [1.036, 8.452, 14.258], [7.256, 2.533, 14.255], [5.19, 8.452, 14.258], [3.133, 9.887, 14.366], [5.163, 3.967, 14.368], [7.287, 9.887, 14.366], [1.009, 3.967, 14.368], [3.092, 4.725, 15.578], [7.246, 4.725, 15.578], [5.202, 10.643, 15.578], [1.048, 10.643, 15.578], [3.126, 0.406, 15.61], [1.013, 6.326, 15.608], [5.167, 6.326, 15.608], [7.28, 0.406, 15.61], [1.034, 8.577, 16.85], [5.189, 8.577, 16.85], [3.102, 2.659, 16.846], [7.256, 2.659, 16.846], [7.252, 6.585, 17.072], [3.098, 6.585, 17.071], [1.044, 0.667, 17.067], [5.198, 0.667, 17.067], [5.179, 4.568, 17.31], [1.025, 4.568, 17.31], [7.268, 10.485, 17.309], [3.114, 10.485, 17.309], [7.26, 8.421, 18.574], [3.106, 8.421, 18.574], [1.031, 2.502, 18.576], [5.185, 2.501, 18.576], [1.026, 6.82, 18.569], [5.181, 6.82, 18.569], [3.113, 0.898, 18.557], [7.267, 0.898, 18.557], [1.031, 9.15, 19.851], [5.186, 9.15, 19.851], [3.109, 3.242, 19.829], [7.263, 3.242, 19.829], [1.03, 4.662, 19.88], [5.184, 4.662, 19.88], [3.107, 10.575, 19.884], [7.262, 10.575, 19.884], [7.262, 6.08, 19.913], [3.108, 6.08, 19.913], [1.034, 12.003, 19.901], [5.188, 12.003, 19.901], [7.262, 8.398, 21.183], [3.108, 8.398, 21.183], [1.032, 2.515, 21.186], [5.186, 2.515, 21.186], [1.031, 6.8, 21.203], [5.185, 6.8, 21.203], [3.109, 0.9, 21.174], [7.263, 0.9, 21.174], [3.108, 10.659, 22.452], [7.263, 10.659, 22.452], [5.186, 4.765, 22.492], [1.032, 4.765, 22.492], [1.033, 8.654, 22.67], [5.187, 8.654, 22.67], [3.111, 2.787, 22.638], [7.265, 2.787, 22.638], [7.262, 6.651, 22.939], [3.108, 6.651, 22.939], [1.032, 0.747, 22.88], [5.187, 0.747, 22.88]]}, "structure_relaxed_in_r2scan": {"lattice_angstrom": [[8.308, 0.0, 0.0], [0.0, 11.84, 0.0], [-3.132, 4.65, 41.713]], "species": ["Cu", "Cu", "Cu", "Cu", "Cu", "Cu", "Cu", "Cu", "Al", "Cu", "Cu", "Al", "Al", "Al", "Al", "Al", "Cu", "Cu", "Al", "Al", "Cu", "Cu", "Cu", "Cu", "Cu", "Cu", "As", "As", "In", "In", "In", "In", "As", "As", "As", "As", "Ga", "Ga", "Ga", "Ga", "As", "As", "As", "As", "As", "In", "In", "As", "In", "In", "Ga", "Ga", "Ga", "Ga", "As", "As", "As", "As", "As", "In", "As", "In", "As", "In", "As", "In", "Ga", "As", "Ga", "As", "Ga", "As", "Ga", "As", "As", "In", "As", "In", "As", "In", "As", "In", "Ga", "As", "Ga", "As", "Ga", "As", "Ga", "As", "As", "In", "As", "In", "As", "In", "As", "In", "Ga", "As", "Ga", "As", "Ga", "As", "Ga", "As", "As", "As", "As", "As", "In", "In", "In", "In", "Ga", "Ga", "Ga", "Ga", "As", "As", "As", "As", "As", "As", "As", "As", "In", "In", "In", "In", "Cu", "Cu", "Cu", "Cu", "Cu", "Cu", "Cu", "Cu", "Al", "Al", "Al", "Al", "Cu", "Cu", "Cu", "Cu", "Al", "Al", "Al", "Al", "Cu", "Cu", "Cu", "Cu", "Cu", "Cu", "Cu", "Cu", "Al", "Al", "Al", "Al", "Al", "Al", "Al", "Al", "Al", "Al", "Al", "Al", "Cu", "Cu", "Cu", "Cu", "Cu", "Cu", "Cu", "Cu", "Al", "Al", "Al", "Al", "Cu", "Cu", "Cu", "Cu", "Al", "Al", "Al", "Al", "Cu", "Cu", "Cu", "Cu", "Cu", "Cu", "Cu", "Cu", "Al", "Al", "Al", "Al", "Al", "Al", "Al", "Al", "Al", "Al", "Al", "Al"], "cartesian_positions_angstrom": [[0.01, 5.848, -17.6], [4.162, 10.138, -17.55], [4.164, 5.848, -17.6], [0.008, 10.138, -17.55], [2.087, 4.202, -17.492], [6.241, 4.202, -17.492], [2.086, 11.74, -17.448], [6.24, 11.74, -17.448], [6.242, 6.623, -16.302], [0.012, 8.012, -16.32], [4.166, 8.012, -16.32], [2.088, 6.623, -16.302], [6.244, 9.456, -16.264], [2.089, 9.456, -16.264], [0.009, 3.49, -16.255], [4.163, 3.49, -16.255], [6.237, 2.049, -16.169], [2.083, 2.049, -16.169], [4.161, 0.544, -16.075], [0.007, 0.544, -16.075], [0.01, 5.888, -15.069], [4.164, 5.888, -15.069], [2.087, 4.466, -14.934], [6.241, 4.466, -14.934], [2.084, 11.627, -14.818], [6.238, 11.627, -14.818], [0.006, 10.969, -13.651], [4.161, 10.969, -13.651], [4.185, 8.286, -13.718], [0.031, 8.286, -13.718], [6.236, 2.258, -13.561], [2.082, 2.258, -13.561], [4.16, 4.264, -13.348], [0.006, 4.264, -13.348], [2.077, 7.359, -11.727], [6.232, 7.359, -11.727], [4.158, 5.868, -11.436], [0.003, 5.868, -11.436], [0.006, 11.817, -11.315], [4.161, 11.817, -11.315], [6.238, 1.312, -11.181], [2.084, 1.312, -11.181], [4.156, 10.382, -9.327], [0.002, 10.382, -9.327], [4.156, 4.637, -9.284], [2.078, 8.792, -9.489], [6.232, 8.792, -9.489], [0.002, 4.637, -9.284], [6.233, 3.057, -9.266], [2.079, 3.057, -9.266], [4.156, 11.814, -7.285], [0.002, 11.814, -7.285], [0.002, 5.971, -7.221], [4.156, 5.971, -7.221], [6.233, 7.314, -7.297], [2.079, 7.314, -7.297], [6.233, 1.352, -7.265], [2.079, 1.352, -7.265], [0.0, 10.478, -5.193], [6.231, 8.88, -5.193], [0.0, 4.557, -5.193], [6.231, 2.96, -5.193], [4.154, 10.478, -5.193], [2.077, 8.88, -5.193], [4.154, 4.557, -5.193], [2.077, 2.96, -5.193], [0.0, 0.0, -3.116], [6.231, 7.283, -3.116], [0.0, 5.92, -3.116], [6.231, 1.363, -3.116], [4.154, 0.0, -3.116], [2.077, 7.283, -3.116], [4.154, 5.92, -3.116], [2.077, 1.363, -3.116], [0.0, 10.478, -1.038], [6.231, 8.88, -1.038], [0.0, 4.557, -1.038], [6.231, 2.96, -1.038], [4.154, 10.478, -1.038], [2.077, 8.88, -1.038], [4.154, 4.557, -1.038], [2.077, 2.96, -1.038], [0.0, 0.0, 1.038], [6.231, 7.283, 1.038], [0.0, 5.92, 1.038], [6.231, 1.363, 1.038], [4.154, 0.0, 1.038], [2.077, 7.283, 1.038], [4.154, 5.92, 1.038], [2.077, 1.363, 1.038], [0.0, 10.478, 3.116], [6.231, 8.88, 3.116], [0.0, 4.557, 3.116], [6.231, 2.96, 3.116], [4.154, 10.478, 3.116], [2.077, 8.88, 3.116], [4.154, 4.557, 3.116], [2.077, 2.96, 3.116], [0.0, 0.0, 5.193], [6.231, 7.283, 5.193], [0.0, 5.92, 5.193], [6.231, 1.363, 5.193], [4.154, 0.0, 5.193], [2.077, 7.283, 5.193], [4.154, 5.92, 5.193], [2.077, 1.363, 5.193], [8.27, 4.538, 7.237], [4.116, 4.538, 7.237], [4.188, 10.46, 7.239], [0.034, 10.46, 7.239], [2.117, 8.873, 7.284], [2.032, 2.951, 7.286], [6.186, 2.951, 7.286], [6.271, 8.873, 7.284], [4.255, 5.887, 9.293], [0.101, 5.887, 9.293], [8.197, 11.806, 9.298], [4.043, 11.806, 9.298], [2.14, 7.268, 9.357], [2.006, 1.348, 9.361], [6.16, 1.348, 9.361], [6.294, 7.268, 9.357], [4.691, 4.532, 11.333], [0.537, 4.532, 11.333], [3.594, 10.455, 11.339], [7.748, 10.455, 11.34], [6.707, 2.616, 11.619], [5.742, 8.523, 11.622], [2.553, 2.616, 11.619], [1.588, 8.523, 11.622], [5.255, 10.766, 13.065], [3.046, 4.85, 13.075], [1.1, 10.766, 13.065], [7.201, 4.85, 13.076], [0.983, 6.251, 13.022], [3.159, 0.336, 13.024], [7.314, 0.336, 13.024], [5.137, 6.251, 13.022], [5.203, 1.155, 14.247], [7.246, 7.077, 14.245], [1.049, 1.155, 14.247], [3.092, 7.077, 14.245], [3.107, 2.541, 14.266], [1.034, 8.462, 14.266], [7.261, 2.541, 14.266], [5.188, 8.462, 14.266], [3.126, 9.896, 14.388], [5.169, 3.978, 14.389], [7.28, 9.896, 14.388], [1.015, 3.978, 14.389], [3.102, 4.713, 15.595], [7.256, 4.713, 15.595], [5.193, 10.629, 15.591], [1.039, 10.629, 15.591], [3.119, 0.41, 15.596], [1.02, 6.332, 15.591], [5.174, 6.332, 15.591], [7.274, 0.41, 15.596], [1.042, 8.568, 16.859], [5.196, 8.568, 16.859], [3.092, 2.652, 16.852], [7.246, 2.652, 16.852], [7.256, 6.588, 17.069], [3.102, 6.588, 17.069], [1.037, 0.661, 17.072], [5.191, 0.661, 17.072], [5.18, 4.573, 17.313], [1.025, 4.573, 17.313], [7.264, 10.486, 17.309], [3.11, 10.486, 17.309], [7.258, 8.427, 18.568], [3.104, 8.427, 18.568], [1.034, 2.51, 18.569], [5.188, 2.51, 18.569], [1.031, 6.809, 18.581], [5.185, 6.809, 18.581], [3.107, 0.884, 18.563], [7.262, 0.884, 18.563], [1.029, 9.126, 19.878], [5.183, 9.126, 19.878], [3.108, 3.224, 19.854], [7.262, 3.224, 19.854], [1.03, 4.652, 19.894], [5.184, 4.652, 19.894], [3.106, 10.566, 19.894], [7.261, 10.566, 19.894], [7.262, 6.078, 19.907], [3.108, 6.078, 19.907], [1.03, 12.003, 19.895], [5.184, 12.003, 19.895], [7.261, 8.388, 21.176], [3.107, 8.388, 21.176], [1.033, 2.509, 21.183], [5.187, 2.509, 21.183], [1.034, 6.775, 21.215], [5.188, 6.775, 21.215], [3.105, 0.877, 21.186], [7.259, 0.877, 21.186], [3.112, 10.644, 22.481], [7.266, 10.645, 22.481], [5.182, 4.753, 22.526], [1.028, 4.753, 22.526], [1.029, 8.631, 22.673], [5.184, 8.631, 22.673], [3.108, 2.762, 22.653], [7.262, 2.762, 22.653], [7.264, 6.631, 22.949], [3.11, 6.631, 22.949], [1.028, 0.725, 22.869], [5.182, 0.725, 22.869]]}}, {"contact_face": "(001)", "contact_strains_percent": [2.2, -1.2], "area_angstrom2": 98.4, "formula": "Al56As54Cu56Ga24In28", "electron_barrier_eV": -0.11, "hole_barrier_eV": 0.63, "interface_energy_J_per_m2": 0.95, "rough_electron_barriers_at_the_semiconductors_upper_and_lower_faces_from_the_field_in_its_middle_eV": [-0.02, -0.2], "k_mesh": [4, 2, 1], "largest_force_eV_per_angstrom": 0.042, "relaxation_settled": true, "thickest_mixed_layer_angstrom": 0.0, "contact_atoms": 112, "contact_atoms_over_3.6_angstrom_from_the_semiconductors": 78, "structure_from_the_learned_potential": {"lattice_angstrom": [[8.308, 0.0, 0.0], [0.0, 11.84, 0.0], [-2.098, 4.697, 43.5]], "species": ["Cu", "Cu", "Cu", "Cu", "Cu", "Cu", "Cu", "Cu", "Al", "Al", "Al", "Al", "Cu", "Cu", "Cu", "Cu", "Cu", "Cu", "Al", "Al", "Cu", "Cu", "Al", "Al", "Al", "Al", "Al", "Al", "As", "As", "In", "In", "As", "As", "As", "As", "In", "In", "As", "As", "Ga", "Ga", "Ga", "Ga", "As", "As", "As", "As", "As", "As", "In", "In", "In", "In", "Ga", "Ga", "Ga", "Ga", "As", "As", "As", "As", "As", "In", "As", "In", "As", "In", "As", "In", "Ga", "As", "Ga", "As", "Ga", "As", "Ga", "As", "As", "In", "As", "In", "As", "In", "As", "In", "Ga", "As", "Ga", "As", "Ga", "As", "Ga", "As", "As", "In", "As", "In", "As", "In", "As", "In", "Ga", "As", "Ga", "As", "Ga", "As", "Ga", "As", "As", "As", "As", "As", "In", "In", "In", "In", "Ga", "Ga", "Ga", "Ga", "As", "As", "As", "As", "As", "As", "As", "As", "In", "In", "In", "In", "Al", "Al", "Al", "Al", "Cu", "Cu", "Cu", "Cu", "Cu", "Cu", "Cu", "Cu", "Al", "Al", "Al", "Al", "Cu", "Cu", "Cu", "Cu", "Cu", "Cu", "Cu", "Cu", "Al", "Al", "Al", "Al", "Al", "Al", "Al", "Al", "Cu", "Cu", "Cu", "Cu", "Al", "Al", "Al", "Al", "Al", "Al", "Al", "Al", "Cu", "Cu", "Cu", "Cu", "Cu", "Cu", "Cu", "Cu", "Al", "Al", "Al", "Al", "Cu", "Cu", "Cu", "Cu", "Cu", "Cu", "Cu", "Cu", "Al", "Al", "Al", "Al", "Al", "Al", "Al", "Al", "Cu", "Cu", "Cu", "Cu", "Al", "Al", "Al", "Al", "Al", "Al", "Al", "Al"], "cartesian_positions_angstrom": [[3.116, 1.512, -19.105], [5.219, 7.433, -19.106], [7.272, 1.56, -19.035], [1.064, 7.484, -19.034], [5.187, 9.884, -18.179], [3.159, 3.954, -18.176], [1.028, 9.923, -18.05], [7.308, 4.013, -18.043], [3.13, 11.324, -17.794], [5.206, 5.41, -17.787], [1.129, 5.443, -17.765], [7.216, 11.363, -17.752], [1.033, 0.935, -17.664], [7.303, 6.846, -17.662], [3.133, 6.896, -17.518], [5.208, 0.966, -17.513], [7.216, 9.258, -16.728], [1.133, 3.346, -16.723], [5.073, 7.94, -16.555], [3.264, 2.005, -16.55], [5.316, 3.374, -16.485], [3.008, 9.301, -16.468], [7.286, 1.935, -16.374], [1.056, 7.838, -16.367], [3.252, 4.985, -15.894], [5.067, 10.906, -15.888], [0.758, 10.825, -15.73], [7.615, 4.918, -15.727], [7.064, 7.334, -15.18], [1.263, 1.411, -15.182], [6.069, 2.821, -13.831], [2.258, 8.723, -13.823], [4.027, 4.56, -13.556], [4.303, 10.468, -13.55], [0.238, 10.411, -13.328], [8.101, 4.493, -13.326], [1.928, 3.061, -13.133], [6.411, 8.981, -13.125], [6.264, 1.404, -11.584], [2.064, 7.319, -11.574], [4.273, 11.821, -11.42], [4.057, 5.899, -11.417], [0.054, 11.893, -11.385], [8.274, 5.968, -11.378], [2.169, 1.305, -11.286], [6.164, 7.225, -11.285], [8.285, 10.477, -9.352], [4.16, 10.467, -9.355], [4.166, 4.546, -9.352], [0.037, 4.552, -9.348], [6.256, 2.969, -9.43], [2.065, 8.893, -9.426], [2.107, 2.964, -9.251], [6.215, 8.886, -9.251], [8.294, 11.838, -7.266], [4.159, 11.846, -7.27], [0.021, 5.919, -7.265], [4.156, 5.929, -7.268], [6.23, 1.386, -7.319], [2.084, 7.307, -7.319], [6.244, 7.271, -7.24], [2.072, 1.349, -7.24], [0.0, 10.478, -5.193], [6.231, 8.88, -5.193], [0.0, 4.557, -5.193], [6.231, 2.96, -5.193], [4.154, 10.478, -5.193], [2.077, 8.88, -5.193], [4.154, 4.557, -5.193], [2.077, 2.96, -5.193], [0.0, 0.0, -3.116], [6.231, 7.283, -3.116], [0.0, 5.92, -3.116], [6.231, 1.363, -3.116], [4.154, 0.0, -3.116], [2.077, 7.283, -3.116], [4.154, 5.92, -3.116], [2.077, 1.363, -3.116], [0.0, 10.478, -1.038], [6.231, 8.88, -1.038], [0.0, 4.557, -1.038], [6.231, 2.96, -1.038], [4.154, 10.478, -1.038], [2.077, 8.88, -1.038], [4.154, 4.557, -1.038], [2.077, 2.96, -1.038], [0.0, 0.0, 1.038], [6.231, 7.283, 1.038], [0.0, 5.92, 1.038], [6.231, 1.363, 1.038], [4.154, 0.0, 1.038], [2.077, 7.283, 1.038], [4.154, 5.92, 1.038], [2.077, 1.363, 1.038], [0.0, 10.478, 3.116], [6.231, 8.88, 3.116], [0.0, 4.557, 3.116], [6.231, 2.96, 3.116], [4.154, 10.478, 3.116], [2.077, 8.88, 3.116], [4.154, 4.557, 3.116], [2.077, 2.96, 3.116], [0.0, 0.0, 5.193], [6.231, 7.283, 5.193], [0.0, 5.92, 5.193], [6.231, 1.363, 5.193], [4.154, 0.0, 5.193], [2.077, 7.283, 5.193], [4.154, 5.92, 5.193], [2.077, 1.363, 5.193], [4.134, 4.519, 7.226], [0.014, 10.438, 7.225], [8.289, 4.519, 7.226], [4.168, 10.438, 7.225], [2.057, 2.927, 7.306], [6.211, 2.928, 7.306], [2.09, 8.847, 7.308], [6.244, 8.846, 7.308], [4.184, 11.792, 9.257], [4.117, 5.874, 9.257], [0.03, 11.792, 9.257], [8.272, 5.874, 9.257], [2.109, 1.313, 9.414], [6.263, 1.313, 9.414], [2.038, 7.234, 9.416], [6.192, 7.233, 9.416], [8.215, 10.368, 11.286], [4.062, 10.368, 11.286], [4.234, 4.446, 11.286], [0.08, 4.445, 11.286], [6.19, 2.66, 11.704], [2.037, 2.66, 11.704], [6.259, 8.578, 11.71], [2.105, 8.578, 11.71], [7.298, 11.915, 13.09], [3.144, 11.916, 13.089], [5.142, 5.998, 13.091], [0.988, 5.997, 13.091], [1.046, 10.617, 13.43], [7.241, 4.697, 13.428], [5.2, 10.618, 13.431], [3.087, 4.698, 13.429], [3.031, 7.079, 14.088], [7.186, 7.076, 14.091], [5.255, 1.159, 14.088], [1.1, 1.157, 14.09], [3.185, 2.503, 14.39], [7.34, 2.503, 14.391], [5.102, 8.424, 14.391], [0.947, 8.424, 14.391], [7.22, 9.81, 14.753], [3.066, 9.81, 14.753], [5.222, 3.891, 14.753], [1.067, 3.892, 14.754], [3.138, 0.438, 15.68], [5.153, 6.358, 15.682], [7.291, 0.438, 15.681], [0.998, 6.358, 15.681], [7.265, 4.912, 15.946], [1.026, 10.833, 15.948], [3.111, 4.912, 15.948], [5.181, 10.833, 15.948], [1.091, 1.962, 16.411], [3.043, 7.881, 16.411], [5.246, 1.962, 16.411], [7.196, 7.882, 16.412], [3.098, 10.292, 17.276], [5.191, 4.372, 17.278], [7.252, 10.293, 17.279], [1.036, 4.372, 17.277], [3.135, 0.872, 18.076], [5.155, 6.792, 18.079], [7.288, 0.872, 18.078], [1.001, 6.792, 18.077], [3.115, 3.827, 18.591], [5.178, 9.746, 18.591], [7.268, 3.826, 18.59], [1.022, 9.747, 18.591], [3.094, 8.302, 18.82], [5.197, 2.383, 18.821], [7.246, 8.303, 18.822], [1.041, 2.381, 18.82], [3.106, 10.73, 19.759], [5.184, 4.814, 19.769], [7.262, 10.735, 19.77], [1.031, 4.81, 19.76], [3.102, 6.275, 20.05], [5.192, 0.356, 20.052], [7.255, 6.276, 20.053], [1.036, 0.354, 20.049], [3.114, 1.826, 20.339], [5.178, 7.741, 20.35], [7.266, 1.82, 20.349], [1.023, 7.746, 20.341], [3.111, 4.256, 21.296], [5.19, 10.17, 21.283], [7.258, 4.249, 21.283], [1.029, 10.176, 21.296], [3.112, 8.723, 21.516], [5.189, 2.805, 21.52], [7.261, 8.725, 21.522], [1.03, 2.802, 21.514], [3.108, 11.686, 22.014], [5.167, 5.777, 22.044], [7.279, 11.696, 22.046], [1.03, 5.764, 22.016], [5.182, 8.199, 22.866], [7.266, 2.278, 22.863], [1.04, 8.187, 22.829], [3.1, 2.267, 22.827], [5.194, 10.596, 23.661], [7.253, 4.674, 23.662], [1.053, 10.621, 23.694], [3.089, 4.702, 23.694], [5.181, 1.78, 24.157], [7.269, 7.702, 24.16], [1.027, 1.771, 24.204], [3.118, 7.688, 24.207]]}, "structure_relaxed_in_r2scan": {"lattice_angstrom": [[8.308, 0.0, 0.0], [0.0, 11.84, 0.0], [-2.101, 4.689, 43.512]], "species": ["Cu", "Cu", "Cu", "Cu", "Cu", "Cu", "Cu", "Cu", "Al", "Al", "Al", "Al", "Cu", "Cu", "Cu", "Cu", "Cu", "Cu", "Al", "Al", "Cu", "Cu", "Al", "Al", "Al", "Al", "Al", "Al", "As", "As", "In", "In", "As", "As", "As", "As", "In", "In", "As", "As", "Ga", "Ga", "Ga", "Ga", "As", "As", "As", "As", "As", "As", "In", "In", "In", "In", "Ga", "Ga", "Ga", "Ga", "As", "As", "As", "As", "As", "In", "As", "In", "As", "In", "As", "In", "Ga", "As", "Ga", "As", "Ga", "As", "Ga", "As", "As", "In", "As", "In", "As", "In", "As", "In", "Ga", "As", "Ga", "As", "Ga", "As", "Ga", "As", "As", "In", "As", "In", "As", "In", "As", "In", "Ga", "As", "Ga", "As", "Ga", "As", "Ga", "As", "As", "As", "As", "As", "In", "In", "In", "In", "Ga", "Ga", "Ga", "Ga", "As", "As", "As", "As", "As", "As", "As", "As", "In", "In", "In", "In", "Al", "Al", "Al", "Al", "Cu", "Cu", "Cu", "Cu", "Cu", "Cu", "Cu", "Cu", "Al", "Al", "Al", "Al", "Cu", "Cu", "Cu", "Cu", "Cu", "Cu", "Cu", "Cu", "Al", "Al", "Al", "Al", "Al", "Al", "Al", "Al", "Cu", "Cu", "Cu", "Cu", "Al", "Al", "Al", "Al", "Al", "Al", "Al", "Al", "Cu", "Cu", "Cu", "Cu", "Cu", "Cu", "Cu", "Cu", "Al", "Al", "Al", "Al", "Cu", "Cu", "Cu", "Cu", "Cu", "Cu", "Cu", "Cu", "Al", "Al", "Al", "Al", "Al", "Al", "Al", "Al", "Cu", "Cu", "Cu", "Cu", "Al", "Al", "Al", "Al", "Al", "Al", "Al", "Al"], "cartesian_positions_angstrom": [[3.117, 1.521, -19.123], [5.22, 7.442, -19.123], [7.268, 1.57, -19.054], [1.068, 7.491, -19.055], [5.198, 9.911, -18.231], [3.143, 3.987, -18.228], [1.03, 9.946, -18.084], [7.304, 4.031, -18.08], [3.135, 11.336, -17.782], [5.199, 5.419, -17.779], [1.12, 5.452, -17.78], [7.219, 11.373, -17.773], [1.044, 0.947, -17.671], [7.292, 6.863, -17.671], [3.131, 6.885, -17.489], [5.206, 0.96, -17.486], [7.218, 9.273, -16.736], [1.122, 3.356, -16.736], [5.071, 7.982, -16.576], [3.262, 2.055, -16.574], [5.338, 3.392, -16.464], [2.99, 9.316, -16.458], [7.296, 1.96, -16.39], [1.04, 7.87, -16.386], [3.229, 4.925, -15.904], [5.095, 10.842, -15.902], [0.756, 10.813, -15.745], [7.599, 4.899, -15.743], [7.082, 7.336, -15.194], [1.247, 1.414, -15.194], [6.055, 2.797, -13.835], [2.273, 8.712, -13.829], [4.026, 4.554, -13.548], [4.304, 10.468, -13.545], [0.255, 10.404, -13.327], [8.076, 4.482, -13.324], [1.918, 3.067, -13.14], [6.416, 8.987, -13.138], [6.275, 1.388, -11.567], [2.05, 7.306, -11.561], [4.284, 11.808, -11.417], [4.042, 5.889, -11.416], [0.064, 11.879, -11.39], [8.262, 5.957, -11.386], [2.175, 1.291, -11.295], [6.152, 7.21, -11.295], [8.284, 10.481, -9.34], [4.152, 10.469, -9.339], [4.169, 4.549, -9.339], [0.036, 4.559, -9.338], [6.259, 2.965, -9.441], [2.06, 8.887, -9.439], [2.108, 2.955, -9.272], [6.212, 8.875, -9.272], [8.289, 11.834, -7.264], [4.162, 11.844, -7.267], [0.026, 5.914, -7.263], [4.153, 5.924, -7.267], [6.23, 1.386, -7.315], [2.085, 7.307, -7.315], [6.245, 7.256, -7.235], [2.07, 1.336, -7.235], [0.0, 10.478, -5.193], [6.231, 8.88, -5.193], [0.0, 4.557, -5.193], [6.231, 2.96, -5.193], [4.154, 10.478, -5.193], [2.077, 8.88, -5.193], [4.154, 4.557, -5.193], [2.077, 2.96, -5.193], [0.0, 0.0, -3.116], [6.231, 7.283, -3.116], [0.0, 5.92, -3.116], [6.231, 1.363, -3.116], [4.154, 0.0, -3.116], [2.077, 7.283, -3.116], [4.154, 5.92, -3.116], [2.077, 1.363, -3.116], [0.0, 10.478, -1.038], [6.231, 8.88, -1.038], [0.0, 4.557, -1.038], [6.231, 2.96, -1.038], [4.154, 10.478, -1.038], [2.077, 8.88, -1.038], [4.154, 4.557, -1.038], [2.077, 2.96, -1.038], [0.0, 0.0, 1.038], [6.231, 7.283, 1.038], [0.0, 5.92, 1.038], [6.231, 1.363, 1.038], [4.154, 0.0, 1.038], [2.077, 7.283, 1.038], [4.154, 5.92, 1.038], [2.077, 1.363, 1.038], [0.0, 10.478, 3.116], [6.231, 8.88, 3.116], [0.0, 4.557, 3.116], [6.231, 2.96, 3.116], [4.154, 10.478, 3.116], [2.077, 8.88, 3.116], [4.154, 4.557, 3.116], [2.077, 2.96, 3.116], [0.0, 0.0, 5.193], [6.231, 7.283, 5.193], [0.0, 5.92, 5.193], [6.231, 1.363, 5.193], [4.154, 0.0, 5.193], [2.077, 7.283, 5.193], [4.154, 5.92, 5.193], [2.077, 1.363, 5.193], [4.139, 4.528, 7.22], [0.01, 10.448, 7.22], [8.291, 4.527, 7.22], [4.166, 10.446, 7.22], [2.062, 2.937, 7.305], [6.215, 2.935, 7.306], [2.086, 8.858, 7.305], [6.241, 8.855, 7.306], [4.187, 11.806, 9.266], [4.111, 5.888, 9.266], [0.034, 11.807, 9.266], [8.266, 5.886, 9.266], [2.115, 1.334, 9.39], [6.268, 1.334, 9.394], [2.03, 7.255, 9.391], [6.186, 7.254, 9.395], [8.166, 10.384, 11.282], [4.007, 10.381, 11.283], [4.281, 4.464, 11.281], [0.132, 4.46, 11.282], [6.218, 2.646, 11.731], [2.071, 2.644, 11.724], [6.23, 8.565, 11.732], [2.069, 8.563, 11.726], [7.31, 11.939, 13.084], [3.156, 11.936, 13.086], [5.132, 6.019, 13.084], [0.978, 6.016, 13.086], [1.059, 10.616, 13.429], [7.227, 4.695, 13.422], [5.215, 10.616, 13.423], [3.076, 4.696, 13.428], [3.049, 7.067, 14.106], [7.202, 7.063, 14.109], [5.239, 1.143, 14.109], [1.084, 1.146, 14.107], [3.174, 2.5, 14.406], [7.329, 2.502, 14.407], [5.113, 8.422, 14.408], [0.959, 8.42, 14.406], [7.228, 9.816, 14.779], [3.077, 9.816, 14.781], [5.214, 3.895, 14.779], [1.057, 3.896, 14.781], [3.124, 0.429, 15.684], [5.164, 6.347, 15.684], [7.278, 0.427, 15.684], [1.009, 6.349, 15.685], [7.267, 4.909, 15.944], [1.019, 10.831, 15.945], [3.114, 4.91, 15.945], [5.175, 10.829, 15.945], [1.089, 1.955, 16.42], [3.044, 7.875, 16.42], [5.251, 1.959, 16.417], [7.191, 7.878, 16.417], [3.087, 10.288, 17.274], [5.2, 4.37, 17.278], [7.242, 10.289, 17.278], [1.047, 4.368, 17.274], [3.142, 0.871, 18.09], [5.159, 6.791, 18.091], [7.282, 0.871, 18.09], [0.992, 6.791, 18.09], [3.118, 3.822, 18.614], [5.17, 9.746, 18.615], [7.272, 3.826, 18.615], [1.016, 9.741, 18.613], [3.088, 8.288, 18.811], [5.207, 2.366, 18.805], [7.235, 8.286, 18.806], [1.045, 2.368, 18.811], [3.099, 10.717, 19.743], [5.183, 4.795, 19.755], [7.26, 10.715, 19.755], [1.036, 4.797, 19.743], [3.101, 6.273, 20.059], [5.188, 0.357, 20.068], [7.256, 6.277, 20.068], [1.033, 0.353, 20.058], [3.117, 1.836, 20.36], [5.175, 7.746, 20.372], [7.268, 1.827, 20.372], [1.018, 7.756, 20.361], [3.114, 4.266, 21.32], [5.186, 10.171, 21.29], [7.257, 4.251, 21.291], [1.021, 10.186, 21.32], [3.106, 8.73, 21.502], [5.19, 2.803, 21.517], [7.253, 8.722, 21.518], [1.028, 2.81, 21.502], [3.115, 11.677, 22.014], [5.176, 5.769, 22.044], [7.267, 11.688, 22.044], [1.02, 5.756, 22.015], [5.167, 8.203, 22.872], [7.276, 2.282, 22.87], [1.041, 8.188, 22.828], [3.095, 2.268, 22.827], [5.181, 10.618, 23.654], [7.26, 4.697, 23.655], [1.05, 10.659, 23.697], [3.088, 4.74, 23.697], [5.181, 1.78, 24.168], [7.262, 7.7, 24.169], [1.029, 1.763, 24.237], [3.107, 7.682, 24.239]]}}, {"contact_face": "(31-1)", "contact_strains_percent": [4.4, -1.9], "area_angstrom2": 98.4, "formula": "Al50As52Cu48Ga24In28", "electron_barrier_eV": 0.03, "hole_barrier_eV": 0.49, "interface_energy_J_per_m2": 0.97, "rough_electron_barriers_at_the_semiconductors_upper_and_lower_faces_from_the_field_in_its_middle_eV": [-0.05, 0.1], "k_mesh": [4, 2, 1], "largest_force_eV_per_angstrom": 0.082, "relaxation_settled": true, "thickest_mixed_layer_angstrom": 0.0, "contact_atoms": 98, "contact_atoms_over_3.6_angstrom_from_the_semiconductors": 69, "structure_from_the_learned_potential": {"lattice_angstrom": [[-8.308, 0.0, 0.0], [-4.154, -11.84, 0.0], [1.165, 4.39, 41.343]], "species": ["Cu", "Cu", "Cu", "Cu", "Al", "Al", "Al", "Al", "Cu", "Cu", "Cu", "Al", "Al", "Cu", "Cu", "Cu", "Al", "Al", "Al", "Al", "Cu", "Cu", "Cu", "Cu", "Al", "Al", "Al", "Al", "In", "In", "In", "In", "As", "As", "As", "As", "As", "As", "Ga", "Ga", "As", "Ga", "As", "Ga", "As", "As", "As", "As", "In", "In", "In", "In", "Ga", "Ga", "Ga", "Ga", "As", "As", "As", "As", "As", "In", "As", "In", "As", "In", "As", "In", "Ga", "As", "Ga", "As", "Ga", "As", "Ga", "As", "As", "In", "As", "In", "As", "In", "As", "In", "Ga", "As", "Ga", "As", "Ga", "As", "Ga", "As", "As", "In", "As", "In", "As", "In", "As", "In", "Ga", "As", "Ga", "As", "Ga", "As", "Ga", "As", "As", "As", "As", "As", "In", "In", "In", "In", "Ga", "Ga", "As", "Ga", "As", "Ga", "As", "As", "As", "As", "As", "As", "In", "In", "In", "In", "Cu", "Al", "Cu", "Al", "Cu", "Cu", "Al", "Al", "Cu", "Cu", "Cu", "Cu", "Al", "Al", "Al", "Al", "Al", "Al", "Cu", "Cu", "Cu", "Al", "Al", "Cu", "Cu", "Cu", "Al", "Al", "Al", "Al", "Cu", "Cu", "Cu", "Cu", "Al", "Al", "Al", "Al", "Cu", "Cu", "Al", "Al", "Cu", "Cu", "Cu", "Cu", "Al", "Al", "Al", "Al", "Cu", "Cu", "Cu", "Cu", "Al", "Al", "Al", "Al", "Cu", "Cu", "Al", "Al", "Cu", "Cu", "Cu", "Cu", "Al", "Al", "Al", "Al"], "cartesian_positions_angstrom": [[-5.128, -2.515, -18.704], [-7.282, -8.445, -18.679], [-1.205, -2.689, -18.653], [-3.273, -8.614, -18.641], [-9.342, -9.89, -18.378], [-7.105, -3.939, -18.36], [-5.549, -10.341, -18.363], [-3.329, -4.432, -18.362], [-9.215, -5.088, -17.637], [-11.5, -11.049, -17.604], [-2.97, -6.634, -17.151], [-5.29, -0.689, -17.139], [-7.211, -6.554, -17.113], [-1.148, -0.678, -17.124], [-5.361, -8.131, -17.002], [-3.147, -2.18, -16.978], [-5.106, -3.455, -16.345], [-7.612, -9.256, -16.314], [-9.027, -2.946, -16.169], [-3.254, -8.965, -16.119], [-2.847, -4.456, -15.903], [-5.464, -10.357, -15.866], [-9.681, -10.53, -15.845], [-7.139, -4.545, -15.829], [-4.806, -6.096, -15.521], [-3.224, -0.081, -15.482], [-7.788, -0.073, -15.318], [-9.35, -5.978, -15.329], [-6.235, -3.056, -13.709], [-6.144, -9.015, -13.688], [-2.155, -3.162, -13.638], [-10.327, -9.061, -13.61], [-8.337, -7.303, -13.5], [-4.074, -1.344, -13.477], [-4.177, -7.29, -13.403], [-8.29, -1.441, -13.346], [-6.207, -4.554, -11.517], [-6.246, -10.474, -11.479], [-8.293, -5.937, -11.417], [-4.129, -0.041, -11.391], [-10.382, -10.513, -11.437], [-4.159, -5.94, -11.357], [-2.063, -4.59, -11.439], [-8.317, -0.004, -11.344], [-8.289, -7.278, -9.342], [-4.157, -1.374, -9.324], [-8.311, -1.367, -9.304], [-4.149, -7.289, -9.306], [-6.237, -2.966, -9.403], [-6.225, -8.883, -9.378], [-10.371, -8.868, -9.375], [-2.077, -2.961, -9.366], [-8.3, -5.912, -7.264], [-4.155, 0.004, -7.261], [-4.154, -5.909, -7.253], [-8.306, 0.012, -7.25], [-6.228, -4.542, -7.292], [-6.231, -10.471, -7.282], [-10.381, -10.466, -7.284], [-2.073, -4.555, -7.277], [-8.308, -7.283, -5.193], [-10.385, -8.88, -5.193], [-4.154, -7.283, -5.193], [-6.231, -8.88, -5.193], [-4.154, -1.363, -5.193], [-6.231, -2.96, -5.193], [-8.308, -1.363, -5.193], [-2.077, -2.96, -5.193], [-8.308, -5.92, -3.116], [-10.385, -10.478, -3.116], [-4.154, -5.92, -3.116], [-6.231, -10.478, -3.116], [-4.154, 0.0, -3.116], [-6.231, -4.557, -3.116], [-8.308, 0.0, -3.116], [-2.077, -4.557, -3.116], [-8.308, -7.283, -1.038], [-10.385, -8.88, -1.038], [-4.154, -7.283, -1.038], [-6.231, -8.88, -1.038], [-4.154, -1.363, -1.038], [-6.231, -2.96, -1.038], [-8.308, -1.363, -1.038], [-2.077, -2.96, -1.038], [-8.308, -5.92, 1.038], [-10.385, -10.478, 1.038], [-4.154, -5.92, 1.038], [-6.231, -10.478, 1.038], [-4.154, 0.0, 1.038], [-6.231, -4.557, 1.038], [-8.308, 0.0, 1.038], [-2.077, -4.557, 1.038], [-8.308, -7.283, 3.116], [-10.385, -8.88, 3.116], [-4.154, -7.283, 3.116], [-6.231, -8.88, 3.116], [-4.154, -1.363, 3.116], [-6.231, -2.96, 3.116], [-8.308, -1.363, 3.116], [-2.077, -2.96, 3.116], [-8.308, -5.92, 5.193], [-10.385, -10.478, 5.193], [-4.154, -5.92, 5.193], [-6.231, -10.478, 5.193], [-4.154, 0.0, 5.193], [-6.231, -4.557, 5.193], [-8.308, 0.0, 5.193], [-2.077, -4.557, 5.193], [-4.165, -7.397, 7.218], [-8.3, -7.393, 7.222], [-8.312, -1.325, 7.228], [-4.151, -1.308, 7.257], [-6.225, -2.876, 7.203], [-2.087, -2.906, 7.233], [-10.384, -8.959, 7.344], [-6.236, -9.023, 7.441], [-4.156, -5.901, 9.124], [-8.352, -5.92, 9.146], [-6.258, -4.614, 9.116], [-8.322, -0.061, 9.323], [-2.09, -4.551, 9.24], [-4.098, -0.048, 9.378], [-10.376, -10.437, 9.603], [-6.204, -10.492, 9.79], [-8.151, -1.781, 11.141], [-4.156, -1.768, 11.226], [-4.282, -6.746, 11.424], [-8.284, -6.747, 11.453], [-6.091, -3.656, 11.507], [-2.009, -3.365, 11.596], [-3.862, -9.316, 11.684], [-8.804, -9.326, 11.736], [-6.356, -10.37, 12.407], [-10.438, -6.317, 12.638], [-6.292, -6.086, 12.703], [-0.332, -0.19, 12.86], [-4.36, -0.072, 12.87], [-6.512, -1.56, 13.197], [-3.987, -2.275, 13.843], [-6.221, -8.183, 13.953], [-2.23, -4.23, 14.066], [-6.193, -3.985, 14.126], [-4.414, -10.052, 14.199], [-8.311, -9.957, 14.238], [-10.59, -8.7, 14.18], [-8.482, -2.882, 14.262], [-4.474, -5.798, 14.415], [-8.069, -5.602, 14.491], [-2.468, 0.1, 14.536], [-10.346, -11.363, 14.575], [-10.391, -6.452, 15.178], [-8.356, -0.562, 15.282], [-2.169, -2.119, 15.56], [-8.395, -8.046, 15.623], [-6.231, -2.111, 15.629], [-4.285, -8.008, 15.602], [-4.212, -3.691, 15.855], [-6.35, -9.602, 15.989], [-3.896, -10.2, 16.668], [-1.832, -4.31, 16.637], [-6.418, -4.694, 16.689], [-8.508, -10.666, 16.757], [-2.017, -0.103, 17.024], [-4.086, -5.994, 16.974], [-8.419, -6.135, 17.03], [-6.367, -0.23, 17.056], [-4.006, -1.534, 17.339], [-6.108, -7.41, 17.31], [-10.682, -7.836, 17.296], [-8.606, -1.948, 17.327], [-6.207, -2.552, 18.123], [-8.276, -8.474, 18.094], [-6.225, -10.038, 18.45], [-4.165, -4.113, 18.411], [-8.327, -4.118, 18.43], [-10.399, -10.027, 18.441], [-10.436, -5.661, 18.744], [-8.341, 0.252, 18.752], [-5.931, -0.373, 19.552], [-8.049, -6.297, 19.543], [-4.318, -6.708, 19.52], [-2.216, -0.808, 19.534], [-8.212, -2.089, 19.828], [-10.281, -7.993, 19.817], [-6.315, -8.129, 19.844], [-4.229, -2.227, 19.858], [-1.902, -3.517, 20.153], [-3.973, -9.413, 20.155], [-8.552, -9.834, 20.167], [-6.489, -3.91, 20.18], [-4.094, -4.546, 20.938], [-6.138, -10.474, 20.93], [-8.226, -0.181, 21.235], [-10.386, -6.118, 21.258], [-6.219, -6.101, 21.263], [-4.069, -0.186, 21.27], [-8.326, -7.658, 21.63], [-6.213, -1.723, 21.661], [-3.748, -2.351, 22.363], [-5.909, -8.278, 22.34], [-10.511, -8.732, 22.338], [-8.403, -2.814, 22.328]]}, "structure_relaxed_in_r2scan": {"lattice_angstrom": [[-8.308, 0.0, 0.0], [-4.154, -11.84, 0.0], [1.162, 4.347, 41.35]], "species": ["Cu", "Cu", "Cu", "Cu", "Al", "Al", "Al", "Al", "Cu", "Cu", "Cu", "Al", "Al", "Cu", "Cu", "Cu", "Al", "Al", "Al", "Al", "Cu", "Cu", "Cu", "Cu", "Al", "Al", "Al", "Al", "In", "In", "In", "In", "As", "As", "As", "As", "As", "As", "Ga", "Ga", "As", "Ga", "As", "Ga", "As", "As", "As", "As", "In", "In", "In", "In", "Ga", "Ga", "Ga", "Ga", "As", "As", "As", "As", "As", "In", "As", "In", "As", "In", "As", "In", "Ga", "As", "Ga", "As", "Ga", "As", "Ga", "As", "As", "In", "As", "In", "As", "In", "As", "In", "Ga", "As", "Ga", "As", "Ga", "As", "Ga", "As", "As", "In", "As", "In", "As", "In", "As", "In", "Ga", "As", "Ga", "As", "Ga", "As", "Ga", "As", "As", "As", "As", "As", "In", "In", "In", "In", "Ga", "Ga", "As", "Ga", "As", "Ga", "As", "As", "As", "As", "As", "As", "In", "In", "In", "In", "Cu", "Al", "Cu", "Al", "Cu", "Cu", "Al", "Al", "Cu", "Cu", "Cu", "Cu", "Al", "Al", "Al", "Al", "Al", "Al", "Cu", "Cu", "Cu", "Al", "Al", "Cu", "Cu", "Cu", "Al", "Al", "Al", "Al", "Cu", "Cu", "Cu", "Cu", "Al", "Al", "Al", "Al", "Cu", "Cu", "Al", "Al", "Cu", "Cu", "Cu", "Cu", "Al", "Al", "Al", "Al", "Cu", "Cu", "Cu", "Cu", "Al", "Al", "Al", "Al", "Cu", "Cu", "Al", "Al", "Cu", "Cu", "Cu", "Cu", "Al", "Al", "Al", "Al"], "cartesian_positions_angstrom": [[-5.11, -2.497, -18.72], [-7.297, -8.417, -18.675], [-1.198, -2.673, -18.66], [-3.285, -8.592, -18.653], [-9.38, -9.838, -18.362], [-7.102, -3.902, -18.36], [-5.553, -10.334, -18.348], [-3.297, -4.431, -18.377], [-9.204, -5.098, -17.632], [-11.511, -11.074, -17.637], [-2.94, -6.63, -17.154], [-5.315, -0.696, -17.129], [-7.141, -6.494, -17.137], [-1.165, -0.657, -17.133], [-5.343, -8.108, -17.013], [-3.139, -2.171, -16.98], [-5.084, -3.498, -16.365], [-7.577, -9.312, -16.344], [-9.044, -2.932, -16.181], [-3.284, -9.034, -16.135], [-2.828, -4.45, -15.911], [-5.455, -10.347, -15.858], [-9.676, -10.514, -15.865], [-7.149, -4.493, -15.849], [-4.75, -6.086, -15.512], [-3.242, -0.068, -15.482], [-7.801, -0.064, -15.33], [-9.254, -5.875, -15.285], [-6.233, -3.066, -13.72], [-6.175, -9.03, -13.675], [-2.173, -3.168, -13.64], [-10.357, -9.044, -13.631], [-8.367, -7.319, -13.478], [-4.08, -1.348, -13.466], [-4.211, -7.308, -13.389], [-8.291, -1.464, -13.367], [-6.202, -4.558, -11.507], [-6.264, -10.488, -11.46], [-8.28, -5.939, -11.405], [-4.15, -0.05, -11.385], [-10.404, -10.527, -11.456], [-4.155, -5.948, -11.352], [-2.06, -4.598, -11.434], [-8.343, -0.02, -11.356], [-8.295, -7.29, -9.333], [-4.164, -1.384, -9.312], [-8.316, -1.375, -9.3], [-4.148, -7.3, -9.297], [-6.241, -2.976, -9.406], [-6.226, -8.89, -9.378], [-10.376, -8.887, -9.394], [-2.08, -2.969, -9.372], [-8.303, -5.918, -7.266], [-4.157, 0.001, -7.262], [-4.155, -5.915, -7.255], [-8.307, 0.008, -7.254], [-6.232, -4.548, -7.29], [-6.233, -10.476, -7.279], [-10.383, -10.469, -7.286], [-2.076, -4.558, -7.276], [-8.308, -7.283, -5.193], [-10.385, -8.88, -5.193], [-4.154, -7.283, -5.193], [-6.231, -8.88, -5.193], [-4.154, -1.363, -5.193], [-6.231, -2.96, -5.193], [-8.308, -1.363, -5.193], [-2.077, -2.96, -5.193], [-8.308, -5.92, -3.116], [-10.385, -10.478, -3.116], [-4.154, -5.92, -3.116], [-6.231, -10.478, -3.116], [-4.154, 0.0, -3.116], [-6.231, -4.557, -3.116], [-8.308, 0.0, -3.116], [-2.077, -4.557, -3.116], [-8.308, -7.283, -1.038], [-10.385, -8.88, -1.038], [-4.154, -7.283, -1.038], [-6.231, -8.88, -1.038], [-4.154, -1.363, -1.038], [-6.231, -2.96, -1.038], [-8.308, -1.363, -1.038], [-2.077, -2.96, -1.038], [-8.308, -5.92, 1.038], [-10.385, -10.478, 1.038], [-4.154, -5.92, 1.038], [-6.231, -10.478, 1.038], [-4.154, 0.0, 1.038], [-6.231, -4.557, 1.038], [-8.308, 0.0, 1.038], [-2.077, -4.557, 1.038], [-8.308, -7.283, 3.116], [-10.385, -8.88, 3.116], [-4.154, -7.283, 3.116], [-6.231, -8.88, 3.116], [-4.154, -1.363, 3.116], [-6.231, -2.96, 3.116], [-8.308, -1.363, 3.116], [-2.077, -2.96, 3.116], [-8.308, -5.92, 5.193], [-10.385, -10.478, 5.193], [-4.154, -5.92, 5.193], [-6.231, -10.478, 5.193], [-4.154, 0.0, 5.193], [-6.231, -4.557, 5.193], [-8.308, 0.0, 5.193], [-2.077, -4.557, 5.193], [-4.164, -7.391, 7.208], [-8.296, -7.386, 7.213], [-8.306, -1.316, 7.224], [-4.15, -1.312, 7.232], [-6.227, -2.877, 7.209], [-2.079, -2.899, 7.234], [-10.379, -8.958, 7.357], [-6.232, -9.016, 7.44], [-4.152, -5.886, 9.115], [-8.359, -5.902, 9.141], [-6.261, -4.604, 9.117], [-8.328, -0.052, 9.333], [-2.092, -4.535, 9.23], [-4.097, -0.054, 9.354], [-10.366, -10.418, 9.612], [-6.213, -10.476, 9.753], [-8.161, -1.759, 11.134], [-4.158, -1.731, 11.185], [-4.274, -6.705, 11.43], [-8.288, -6.719, 11.45], [-6.084, -3.639, 11.513], [-2.024, -3.322, 11.596], [-3.885, -9.283, 11.734], [-8.802, -9.297, 11.752], [-6.369, -10.385, 12.421], [-10.437, -6.23, 12.628], [-6.291, -6.092, 12.712], [-0.32, -0.198, 12.885], [-4.329, -0.103, 12.892], [-6.483, -1.565, 13.213], [-4.002, -2.325, 13.86], [-6.226, -8.212, 13.935], [-2.225, -4.217, 14.08], [-6.194, -3.986, 14.145], [-4.422, -10.059, 14.227], [-8.303, -9.965, 14.239], [-10.586, -8.732, 14.165], [-8.466, -2.905, 14.332], [-4.494, -5.792, 14.441], [-8.048, -5.608, 14.507], [-2.461, 0.09, 14.558], [-10.33, -11.372, 14.595], [-10.405, -6.478, 15.154], [-8.365, -0.573, 15.318], [-2.17, -2.138, 15.59], [-8.379, -8.051, 15.617], [-6.204, -2.111, 15.642], [-4.285, -8.014, 15.611], [-4.191, -3.702, 15.878], [-6.326, -9.608, 15.995], [-3.9, -10.205, 16.698], [-1.834, -4.335, 16.647], [-6.406, -4.696, 16.694], [-8.496, -10.676, 16.769], [-2.017, -0.115, 17.036], [-4.081, -6.01, 16.986], [-8.406, -6.148, 17.025], [-6.357, -0.232, 17.055], [-4.007, -1.548, 17.371], [-6.108, -7.424, 17.34], [-10.682, -7.842, 17.305], [-8.603, -1.956, 17.354], [-6.226, -2.569, 18.143], [-8.292, -8.499, 18.085], [-6.226, -10.05, 18.459], [-4.171, -4.125, 18.422], [-8.32, -4.138, 18.428], [-10.395, -10.034, 18.445], [-10.416, -5.67, 18.747], [-8.317, 0.245, 18.754], [-5.931, -0.385, 19.546], [-8.053, -6.328, 19.542], [-4.318, -6.71, 19.52], [-2.204, -0.814, 19.538], [-8.208, -2.112, 19.843], [-10.285, -8.015, 19.827], [-6.317, -8.149, 19.865], [-4.221, -2.246, 19.868], [-1.922, -3.521, 20.148], [-3.994, -9.419, 20.15], [-8.541, -9.834, 20.168], [-6.486, -3.935, 20.177], [-4.123, -4.567, 20.989], [-6.155, -10.498, 20.955], [-8.22, -0.194, 21.237], [-10.39, -6.137, 21.253], [-6.228, -6.12, 21.275], [-4.066, -0.201, 21.262], [-8.322, -7.653, 21.654], [-6.192, -1.734, 21.65], [-3.746, -2.367, 22.356], [-5.911, -8.312, 22.342], [-10.514, -8.77, 22.301], [-8.413, -2.833, 22.305]]}}, {"contact_face": "(111)", "contact_strains_percent": [4.4, -1.9], "area_angstrom2": 98.4, "formula": "Al50As58Cu42Ga28In28", "electron_barrier_eV": -0.11, "hole_barrier_eV": 0.63, "interface_energy_J_per_m2": 1.03, "k_mesh": [4, 2, 1], "largest_force_eV_per_angstrom": 0.043, "relaxation_settled": true, "thickest_mixed_layer_angstrom": 0.0, "contact_atoms": 92, "contact_atoms_over_3.6_angstrom_from_the_semiconductors": 68, "structure_from_the_learned_potential": {"lattice_angstrom": [[-8.308, 0.0, 0.0], [-4.154, -11.84, 0.0], [-0.222, -3.043, 43.323]], "species": ["Al", "Al", "Al", "Cu", "Al", "Cu", "Al", "Al", "Al", "Al", "Cu", "Cu", "Cu", "Cu", "Cu", "Cu", "Cu", "Cu", "Al", "Al", "Al", "Al", "Cu", "Cu", "Al", "Al", "Al", "Al", "Al", "Al", "In", "As", "As", "In", "In", "As", "As", "In", "Ga", "As", "Ga", "Ga", "Ga", "As", "As", "As", "As", "As", "As", "As", "In", "In", "In", "In", "Ga", "Ga", "Ga", "Ga", "As", "As", "As", "As", "As", "In", "As", "In", "As", "In", "As", "In", "Ga", "As", "Ga", "As", "Ga", "As", "Ga", "As", "As", "In", "As", "In", "As", "In", "As", "In", "Ga", "As", "Ga", "As", "Ga", "As", "Ga", "As", "As", "In", "As", "In", "As", "In", "As", "In", "Ga", "As", "Ga", "As", "Ga", "As", "Ga", "As", "As", "As", "As", "As", "In", "In", "In", "In", "Ga", "Ga", "Ga", "Ga", "As", "As", "As", "As", "As", "As", "As", "In", "In", "As", "In", "In", "Ga", "Ga", "Ga", "As", "Ga", "As", "As", "As", "As", "As", "Al", "Al", "Al", "Al", "Al", "Al", "Cu", "Al", "Cu", "Al", "Al", "Al", "Cu", "Cu", "Cu", "Cu", "Cu", "Cu", "Cu", "Cu", "Al", "Al", "Cu", "Al", "Al", "Al", "Cu", "Al", "Al", "Al", "Al", "Al", "Cu", "Cu", "Cu", "Cu", "Cu", "Cu", "Cu", "Cu", "Al", "Al", "Al", "Al", "Al", "Al", "Cu", "Cu", "Al", "Al", "Al", "Al", "Cu", "Cu", "Cu", "Cu", "Cu", "Cu", "Cu", "Cu", "Al", "Al"], "cartesian_positions_angstrom": [[-3.168, -8.356, -18.744], [-5.238, -2.475, -18.755], [-5.443, -10.25, -18.735], [-1.085, -2.443, -18.743], [-7.387, -4.331, -18.669], [-7.307, -8.421, -18.705], [-9.116, -6.599, -18.637], [-3.036, -0.696, -18.618], [-2.85, -4.136, -18.343], [-9.212, -10.098, -18.312], [-11.671, -10.565, -17.459], [-5.137, -4.714, -17.475], [-2.998, -6.417, -17.278], [-5.419, -0.539, -17.283], [-5.241, -8.258, -17.176], [-7.215, -2.315, -17.167], [-1.1, -0.529, -17.137], [-7.088, -6.453, -17.124], [-9.401, -3.081, -16.378], [-7.73, -8.805, -16.256], [-11.346, -8.49, -16.01], [-4.798, -2.626, -16.007], [-9.714, -10.306, -15.883], [-3.034, -4.43, -15.864], [-5.387, -10.334, -15.828], [-3.536, 0.002, -15.739], [-9.245, -6.046, -15.748], [-7.03, -4.388, -15.768], [-4.884, -6.302, -15.581], [-7.349, -0.355, -15.544], [-2.093, -3.06, -13.715], [-8.409, -7.235, -13.574], [-4.068, -1.294, -13.554], [-10.262, -9.125, -13.562], [-6.259, -8.954, -13.563], [-8.235, -1.36, -13.434], [-4.174, -7.334, -13.433], [-6.216, -3.06, -13.482], [-8.294, -5.933, -11.447], [-2.033, -4.533, -11.52], [-4.173, -0.021, -11.388], [-4.095, -5.921, -11.401], [-8.335, -0.016, -11.39], [-6.275, -10.489, -11.437], [-10.411, -10.512, -11.387], [-6.178, -4.596, -11.394], [-8.295, -7.266, -9.355], [-4.153, -1.385, -9.338], [-4.133, -7.282, -9.338], [-8.318, -1.366, -9.326], [-2.072, -2.972, -9.386], [-6.226, -8.865, -9.36], [-10.364, -8.861, -9.332], [-6.24, -2.958, -9.334], [-4.146, 0.0, -7.265], [-8.309, -5.914, -7.263], [-4.147, -5.916, -7.26], [-8.311, 0.006, -7.257], [-2.075, -4.55, -7.288], [-6.228, -10.467, -7.281], [-10.378, -10.48, -7.273], [-6.229, -4.561, -7.265], [-8.308, -7.283, -5.193], [-10.385, -8.88, -5.193], [-4.154, -7.283, -5.193], [-6.231, -8.88, -5.193], [-4.154, -1.363, -5.193], [-6.231, -2.96, -5.193], [-8.308, -1.363, -5.193], [-2.077, -2.96, -5.193], [-8.308, -5.92, -3.116], [-10.385, -10.478, -3.116], [-4.154, -5.92, -3.116], [-6.231, -10.478, -3.116], [-4.154, 0.0, -3.116], [-6.231, -4.557, -3.116], [-8.308, 0.0, -3.116], [-2.077, -4.557, -3.116], [-8.308, -7.283, -1.038], [-10.385, -8.88, -1.038], [-4.154, -7.283, -1.038], [-6.231, -8.88, -1.038], [-4.154, -1.363, -1.038], [-6.231, -2.96, -1.038], [-8.308, -1.363, -1.038], [-2.077, -2.96, -1.038], [-8.308, -5.92, 1.038], [-10.385, -10.478, 1.038], [-4.154, -5.92, 1.038], [-6.231, -10.478, 1.038], [-4.154, 0.0, 1.038], [-6.231, -4.557, 1.038], [-8.308, 0.0, 1.038], [-2.077, -4.557, 1.038], [-8.308, -7.283, 3.116], [-10.385, -8.88, 3.116], [-4.154, -7.283, 3.116], [-6.231, -8.88, 3.116], [-4.154, -1.363, 3.116], [-6.231, -2.96, 3.116], [-8.308, -1.363, 3.116], [-2.077, -2.96, 3.116], [-8.308, -5.92, 5.193], [-10.385, -10.478, 5.193], [-4.154, -5.92, 5.193], [-6.231, -10.478, 5.193], [-4.154, 0.0, 5.193], [-6.231, -4.557, 5.193], [-8.308, 0.0, 5.193], [-2.077, -4.557, 5.193], [-8.304, -7.317, 7.218], [-4.167, -1.38, 7.229], [-8.309, -1.381, 7.278], [-4.16, -7.283, 7.286], [-2.085, -2.964, 7.27], [-6.219, -8.9, 7.28], [-10.404, -8.889, 7.284], [-6.237, -2.991, 7.302], [-8.311, -5.938, 9.234], [-4.186, 0.017, 9.24], [-8.32, -0.011, 9.338], [-4.131, -5.932, 9.364], [-2.062, -4.571, 9.357], [-10.419, -10.479, 9.392], [-6.243, -10.482, 9.389], [-6.225, -4.582, 9.427], [-8.389, -7.361, 11.235], [-4.134, -1.386, 11.247], [-8.298, -1.39, 11.442], [-6.23, -8.81, 11.425], [-2.07, -2.961, 11.422], [-4.145, -7.271, 11.497], [-6.218, -2.974, 11.522], [-10.449, -8.994, 11.575], [-8.543, -5.893, 13.14], [-4.022, -0.002, 13.231], [-8.458, -0.213, 13.584], [-6.144, -10.353, 13.562], [-4.038, -6.003, 13.641], [-2.139, -4.424, 13.619], [-6.481, -4.608, 13.686], [-10.312, -10.69, 13.704], [-9.387, -7.578, 14.815], [-3.482, -1.656, 14.979], [-7.349, -3.596, 15.82], [-5.477, -9.566, 15.843], [-1.148, -1.343, 15.938], [-5.296, -5.533, 15.954], [-11.537, -11.438, 15.977], [-9.364, -9.831, 16.076], [-9.295, -5.465, 16.123], [-3.037, -3.922, 16.096], [-7.265, -11.399, 16.209], [-7.485, -7.31, 16.324], [-3.015, -7.004, 16.377], [-5.141, -0.956, 16.665], [-5.286, -7.616, 17.315], [-11.638, -9.419, 17.338], [-7.36, -1.689, 17.367], [-5.331, -3.546, 17.432], [-9.295, -3.454, 17.476], [-7.299, -9.43, 17.61], [-5.202, -11.231, 17.68], [-7.272, -5.253, 17.711], [-9.68, -5.747, 18.548], [-3.446, 0.15, 18.646], [-3.201, -7.435, 18.866], [-9.654, -9.258, 18.89], [-3.364, -3.354, 18.895], [-1.146, -1.553, 18.911], [-5.244, -1.562, 18.996], [-11.382, -11.555, 18.985], [-5.134, -5.653, 18.984], [-7.381, -7.476, 18.993], [-7.076, -3.219, 19.344], [-5.022, -9.15, 19.309], [-7.464, -9.645, 20.186], [-9.502, -3.72, 20.148], [-5.433, -11.448, 20.292], [-7.504, -5.507, 20.306], [-3.13, -5.477, 20.413], [-9.404, -11.387, 20.446], [-9.451, -7.261, 20.542], [-3.197, -1.374, 20.573], [-5.619, -1.842, 21.415], [-3.535, -7.779, 21.349], [-11.753, -11.246, 21.757], [-5.514, -5.345, 21.749], [-3.284, -3.542, 21.784], [-9.513, -9.443, 21.787], [-5.361, -9.45, 21.754], [-7.441, -3.529, 21.789], [-7.278, -7.641, 21.828], [-1.04, -1.728, 21.797], [-9.261, -5.208, 22.149], [-7.188, -11.151, 22.157], [-5.44, 0.21, 23.032], [-3.348, -5.725, 22.99], [-3.48, -1.602, 23.137], [-9.595, -7.501, 23.142], [-5.259, -7.479, 23.246], [-7.386, -1.541, 23.267], [-11.549, -9.23, 23.399], [-5.385, -3.336, 23.394], [-7.826, -3.806, 24.239], [-5.7, -9.774, 24.18]]}, "structure_relaxed_in_r2scan": {"lattice_angstrom": [[-8.308, 0.0, 0.0], [-4.154, -11.84, 0.0], [-0.201, -3.038, 43.316]], "species": ["Al", "Al", "Al", "Cu", "Al", "Cu", "Al", "Al", "Al", "Al", "Cu", "Cu", "Cu", "Cu", "Cu", "Cu", "Cu", "Cu", "Al", "Al", "Al", "Al", "Cu", "Cu", "Al", "Al", "Al", "Al", "Al", "Al", "In", "As", "As", "In", "In", "As", "As", "In", "Ga", "As", "Ga", "Ga", "Ga", "As", "As", "As", "As", "As", "As", "As", "In", "In", "In", "In", "Ga", "Ga", "Ga", "Ga", "As", "As", "As", "As", "As", "In", "As", "In", "As", "In", "As", "In", "Ga", "As", "Ga", "As", "Ga", "As", "Ga", "As", "As", "In", "As", "In", "As", "In", "As", "In", "Ga", "As", "Ga", "As", "Ga", "As", "Ga", "As", "As", "In", "As", "In", "As", "In", "As", "In", "Ga", "As", "Ga", "As", "Ga", "As", "Ga", "As", "As", "As", "As", "As", "In", "In", "In", "In", "Ga", "Ga", "Ga", "Ga", "As", "As", "As", "As", "As", "As", "As", "In", "In", "As", "In", "In", "Ga", "Ga", "Ga", "As", "Ga", "As", "As", "As", "As", "As", "Al", "Al", "Al", "Al", "Al", "Al", "Cu", "Al", "Cu", "Al", "Al", "Al", "Cu", "Cu", "Cu", "Cu", "Cu", "Cu", "Cu", "Cu", "Al", "Al", "Cu", "Al", "Al", "Al", "Cu", "Al", "Al", "Al", "Al", "Al", "Cu", "Cu", "Cu", "Cu", "Cu", "Cu", "Cu", "Cu", "Al", "Al", "Al", "Al", "Al", "Al", "Cu", "Cu", "Al", "Al", "Al", "Al", "Cu", "Cu", "Cu", "Cu", "Cu", "Cu", "Cu", "Cu", "Al", "Al"], "cartesian_positions_angstrom": [[-3.177, -8.332, -18.757], [-5.261, -2.462, -18.767], [-5.434, -10.236, -18.745], [-1.092, -2.412, -18.754], [-7.353, -4.317, -18.684], [-7.308, -8.405, -18.715], [-9.108, -6.577, -18.643], [-3.061, -0.699, -18.61], [-2.83, -4.116, -18.322], [-9.244, -10.09, -18.3], [-11.668, -10.566, -17.466], [-5.095, -4.739, -17.485], [-2.946, -6.417, -17.266], [-5.427, -0.545, -17.256], [-5.252, -8.24, -17.176], [-7.24, -2.291, -17.169], [-1.096, -0.54, -17.143], [-7.06, -6.447, -17.111], [-9.403, -3.069, -16.391], [-7.724, -8.806, -16.282], [-11.352, -8.512, -16.041], [-4.771, -2.645, -16.028], [-9.708, -10.292, -15.879], [-3.009, -4.415, -15.871], [-5.41, -10.334, -15.87], [-3.562, 0.021, -15.732], [-9.204, -6.003, -15.759], [-7.009, -4.371, -15.808], [-4.812, -6.277, -15.572], [-7.406, -0.322, -15.543], [-2.093, -3.056, -13.713], [-8.434, -7.23, -13.56], [-4.057, -1.297, -13.552], [-10.272, -9.116, -13.564], [-6.289, -8.965, -13.58], [-8.236, -1.364, -13.424], [-4.196, -7.352, -13.43], [-6.215, -3.064, -13.503], [-8.283, -5.932, -11.447], [-2.032, -4.541, -11.515], [-4.192, -0.029, -11.389], [-4.088, -5.936, -11.396], [-8.343, -0.022, -11.383], [-6.285, -10.499, -11.436], [-10.422, -10.514, -11.384], [-6.172, -4.597, -11.396], [-8.291, -7.266, -9.348], [-4.16, -1.387, -9.326], [-4.134, -7.286, -9.324], [-8.323, -1.371, -9.315], [-2.078, -2.978, -9.397], [-6.225, -8.874, -9.373], [-10.361, -8.864, -9.345], [-6.242, -2.966, -9.343], [-4.148, 0.0, -7.267], [-8.308, -5.917, -7.267], [-4.148, -5.917, -7.262], [-8.31, 0.005, -7.26], [-2.075, -4.551, -7.288], [-6.23, -10.468, -7.281], [-10.38, -10.479, -7.274], [-6.23, -4.561, -7.264], [-8.308, -7.283, -5.193], [-10.385, -8.88, -5.193], [-4.154, -7.283, -5.193], [-6.231, -8.88, -5.193], [-4.154, -1.363, -5.193], [-6.231, -2.96, -5.193], [-8.308, -1.363, -5.193], [-2.077, -2.96, -5.193], [-8.308, -5.92, -3.116], [-10.385, -10.478, -3.116], [-4.154, -5.92, -3.116], [-6.231, -10.478, -3.116], [-4.154, 0.0, -3.116], [-6.231, -4.557, -3.116], [-8.308, 0.0, -3.116], [-2.077, -4.557, -3.116], [-8.308, -7.283, -1.038], [-10.385, -8.88, -1.038], [-4.154, -7.283, -1.038], [-6.231, -8.88, -1.038], [-4.154, -1.363, -1.038], [-6.231, -2.96, -1.038], [-8.308, -1.363, -1.038], [-2.077, -2.96, -1.038], [-8.308, -5.92, 1.038], [-10.385, -10.478, 1.038], [-4.154, -5.92, 1.038], [-6.231, -10.478, 1.038], [-4.154, 0.0, 1.038], [-6.231, -4.557, 1.038], [-8.308, 0.0, 1.038], [-2.077, -4.557, 1.038], [-8.308, -7.283, 3.116], [-10.385, -8.88, 3.116], [-4.154, -7.283, 3.116], [-6.231, -8.88, 3.116], [-4.154, -1.363, 3.116], [-6.231, -2.96, 3.116], [-8.308, -1.363, 3.116], [-2.077, -2.96, 3.116], [-8.308, -5.92, 5.193], [-10.385, -10.478, 5.193], [-4.154, -5.92, 5.193], [-6.231, -10.478, 5.193], [-4.154, 0.0, 5.193], [-6.231, -4.557, 5.193], [-8.308, 0.0, 5.193], [-2.077, -4.557, 5.193], [-8.3, -7.318, 7.212], [-4.166, -1.383, 7.221], [-8.307, -1.378, 7.269], [-4.158, -7.281, 7.272], [-2.079, -2.965, 7.276], [-6.213, -8.906, 7.292], [-10.402, -8.888, 7.291], [-6.237, -2.994, 7.313], [-8.303, -5.948, 9.243], [-4.185, 0.008, 9.243], [-8.314, -0.022, 9.345], [-4.119, -5.936, 9.359], [-2.052, -4.571, 9.346], [-10.415, -10.482, 9.383], [-6.24, -10.492, 9.388], [-6.218, -4.585, 9.426], [-8.376, -7.376, 11.226], [-4.141, -1.398, 11.241], [-8.296, -1.393, 11.434], [-6.203, -8.808, 11.428], [-2.073, -2.966, 11.425], [-4.114, -7.274, 11.463], [-6.22, -2.993, 11.552], [-10.432, -9.01, 11.584], [-8.551, -5.892, 13.135], [-3.99, 0.005, 13.228], [-8.451, -0.229, 13.606], [-6.129, -10.339, 13.551], [-3.973, -6.089, 13.661], [-2.131, -4.427, 13.596], [-6.498, -4.614, 13.721], [-10.286, -10.694, 13.706], [-9.405, -7.588, 14.813], [-3.436, -1.657, 14.975], [-7.344, -3.588, 15.846], [-5.509, -9.557, 15.852], [-1.144, -1.349, 15.963], [-5.303, -5.517, 15.952], [-11.527, -11.437, 16.01], [-9.379, -9.826, 16.117], [-9.316, -5.484, 16.148], [-3.042, -3.918, 16.136], [-7.274, -11.429, 16.248], [-7.513, -7.342, 16.336], [-3.039, -7.03, 16.347], [-5.139, -1.008, 16.651], [-5.292, -7.607, 17.31], [-11.652, -9.414, 17.341], [-7.344, -1.691, 17.379], [-5.353, -3.538, 17.448], [-9.307, -3.456, 17.501], [-7.328, -9.444, 17.621], [-5.214, -11.224, 17.675], [-7.301, -5.251, 17.712], [-9.69, -5.744, 18.564], [-3.452, 0.146, 18.669], [-3.236, -7.42, 18.862], [-9.672, -9.241, 18.903], [-3.367, -3.33, 18.904], [-1.145, -1.544, 18.926], [-5.256, -1.557, 19.01], [-11.402, -11.545, 18.996], [-5.163, -5.628, 18.989], [-7.401, -7.468, 18.998], [-7.097, -3.223, 19.341], [-5.051, -9.154, 19.296], [-7.454, -9.641, 20.189], [-9.48, -3.721, 20.151], [-5.43, -11.442, 20.3], [-7.506, -5.502, 20.312], [-3.157, -5.463, 20.398], [-9.425, -11.366, 20.437], [-9.487, -7.245, 20.539], [-3.233, -1.358, 20.585], [-5.616, -1.818, 21.417], [-3.538, -7.766, 21.345], [-11.74, -11.226, 21.757], [-5.499, -5.339, 21.751], [-3.277, -3.541, 21.792], [-9.518, -9.43, 21.794], [-5.354, -9.449, 21.75], [-7.436, -3.525, 21.794], [-7.285, -7.626, 21.818], [-1.048, -1.71, 21.795], [-9.262, -5.21, 22.136], [-7.204, -11.144, 22.14], [-5.411, 0.209, 23.05], [-3.315, -5.741, 23.001], [-3.46, -1.606, 23.161], [-9.562, -7.493, 23.159], [-5.266, -7.469, 23.238], [-7.38, -1.518, 23.252], [-11.562, -9.175, 23.409], [-5.402, -3.301, 23.394], [-7.789, -3.791, 24.241], [-5.674, -9.769, 24.17]]}}], "notes_on_the_results": {"notes": ["at electron barriers under 0.17 eV the Fermi level is inside r²SCAN's own conduction band, whose electrons may hold the barrier up", "the search could add or remove atoms at the chemical potentials given, as if from a reservoir, and the interface energy includes what that gained; had the two crystals been their only source, with pure elements left over or the alloy's proportions shifted, the same cells would give 1.09 J/m², or less if those elements reacted in turn", "the calculated gap is 0.2 to 0.4 eV narrower than the measured one"]}, "run_times": ["structure search with the learned potential PET-MAD, 8 runs (139 to 219 atoms): 602 to 1,359 s each on 16 vCPUs (AMD EPYC, Intel Xeon).", "r²SCAN relaxation in our DFT code, 4 runs (202 to 218 atoms): 141 to 233 s each on 60 vCPUs (AMD EPYC).", "r²SCAN single point in our DFT code (210 atoms): 565 s on 60 vCPUs (AMD EPYC).", "r²SCAN single point in our DFT code, 3 runs (202 to 218 atoms): 122 to 308 s each on 60 vCPUs (AMD EPYC)."]}